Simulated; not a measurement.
{"formula": "MnNi4Zn7", "space_group": "P-1", "property": "altermagnetism and spin splitting", "method": {"name": "r²SCAN", "program": "dft", "known_error": "Its classing of a given order agreed with a second analysis for all 137 antiferromagnets in our tests, so it is as sure as the calculated order and structure."}, "notes": ["The remaining notes are on the crystal's structure and ground state.", "r²SCAN can give a metal moments that are too large, or that the real one lacks, and can choose the wrong order."], "structure": {"cell": {"a": 4.554, "b": 5.161, "c": 6.828, "alpha": 78.43, "beta": 71.45, "gamma": 89.48}, "sites": [["Mn", "1a", 0, 0, 0], ["Ni", "2i", 0.169, 0.4218, 0.3261], ["Ni", "2i", 0.324, 0.8417, 0.6719], ["Zn", "1c", 0, 0.5, 0], ["Zn", "2i", 0.1754, 0.9133, 0.3461], ["Zn", "2i", 0.3273, 0.3421, 0.6523], ["Zn", "2i", 0.4977, 0.2534, 0.0082]], "relaxed_in": "r²SCAN", "starting_structure": "a calculated one from the Alexandria database"}, "values": {"is_altermagnet": false, "largest_spin_moment_within_a_sphere_μB": 3.62}, "ground_state": {"method": "r²SCAN", "program": "dft", "energy_above_hull_meV_per_atom": 99, "magnetic_order": "antiferromagnetic"}, "notes_on_the_results": {"notes": ["In the calculated order, spins are parallel out to 4.55 Å, and opposed in all of the Mn–Mn pairs at 5.16 Å and in none at 6.83 Å. The real crystal's pattern can be another.", "It isn't an altermagnet, since a translation takes one spin's atoms to the other's, which makes the two spins' bands the same at every k-point. None of the orders that were searched is one."]}}